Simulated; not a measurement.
{"formula": "MgPt9Zn2", "space_group": "P4/mmm", "property": "electric field gradients and quadrupole couplings", "method": {"name": "r²SCAN", "program": "dft", "known_error": "These runs use's own PAW data, which differ from the ground state's."}, "notes": ["The gradients are for atoms at rest. Vzz is the tensor's principal value of largest size. A site's number counts its element's sites in the structure's order.", "Spin–orbit coupling is left out, which can move the gradients at and beside Pt. In our tests it moved some heavy elements' by next to nothing, and Bi's in Bi₂Se₃ by over half."], "structure": {"cell": {"a": 3.907, "c": 11.716}, "sites": [["Mg", "1a", 0, 0, 0], ["Pt", "1c", 0.5, 0.5, 0], ["Pt", "2e", 0, 0.5, 0.5], ["Pt", "2h", 0.5, 0.5, 0.334], ["Pt", "4i", 0, 0.5, 0.1693], ["Zn", "2g", 0, 0, 0.3356]], "relaxed_in": "r²SCAN", "starting_structure": "a calculated one from the Alexandria database"}, "values": {"sites": {"Mg": {"Vzz_1e21_V_per_m2": 0.0}, "Pt1": {"Vzz_1e21_V_per_m2": -11.2, "asymmetry": 0.0, "Vzz_axis": "along c"}, "Pt2": {"Vzz_1e21_V_per_m2": -6.86, "asymmetry": 0.15, "Vzz_axis": "at right angles to c"}, "Pt3": {"Vzz_1e21_V_per_m2": -7.04, "asymmetry": 0.0, "Vzz_axis": "along c"}, "Pt4": {"Vzz_1e21_V_per_m2": -8.49, "asymmetry": 0.08, "Vzz_axis": "at right angles to c"}, "Zn": {"Vzz_1e21_V_per_m2": 0.0}}}, "ground_state": {"method": "r²SCAN", "program": "dft", "energy_above_hull_meV_per_atom": 0, "magnetic_order": "none"}, "notes_on_the_results": {"notes": ["By Löwdin's projections in the DFT code, Pt1's d orbitals hold 9.10 electrons, and dxy + dx²−y² − (dxz + dyz)/2 − dz² is +0.14, with z along the axis of Vzz; Pt3's d orbitals hold 9.05 electrons, and dxy + dx²−y² − (dxz + dyz)/2 − dz² is +0.11, with z along the axis of Vzz; Pt4's d orbitals hold 9.07 electrons, and dxy + dx²−y² − (dxz + dyz)/2 − dz² is +0.13, with z along the axis of Vzz. These counts move charge from anions to cations, so they compare only between sites with like neighbours, and to about 0.03 electron. A positive imbalance makes Vzz more positive, but uneven p orbitals, which aren't counted, often outweigh it.", "At Mg and Zn, Vzz is under 0.005 in size, and is counted as zero.", "The gradient at Pt1, Pt2, Pt3 and Pt4 is what is left of large parts that cancel.", "We haven't compared a gradient at Pt1, Pt2, Pt3 and Pt4 with measurement, so the known error doesn't cover it."]}, "run_times": {"this_property": ["r²SCAN single point with electric field gradients (12 atoms, 1,024 k-points): 2.1 min on 4 vCPUs (Intel Xeon).", "r²SCAN single point with electric field gradients on a coarser k-mesh as a check (12 atoms, 486 k-points): 22 s on 4 vCPUs (Intel Xeon).", "r²SCAN single point (12 atoms, 486 k-points): 29 s on 4 vCPUs (AMD EPYC).", "Together these used 12 vCPU-minutes."]}}